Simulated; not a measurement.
{"formula": "Pd12Pt3Au", "space_group": "P4/mmm", "property": "orbital make-up of the electronic states", "method": {"name": "r²SCAN, with Löwdin's projections of the states", "program": "our DFT code", "known_error": "In our tests on 61 crystals, our DFT code and VASP agreed within 0.05 eV on a centre and 1 point on a share nine times in ten, but another choice of orbitals often changes a share by 10 to 60% of itself, and typically moves a centre by 0.1 eV, or by 0.3 for an early metal's d and 0.7 for a metal's p."}, "notes": ["Our DFT code projects the states on free atoms' orbitals, made orthogonal by Löwdin's method, and our own script averages over energy, so counts and shares are approximate.", "A shell's centre is the mean energy of the middle 80% of its filled states, over all its element's atoms, and its marks are the means around their 10% and 90% points. Its count includes its share of the bonds, so a formally empty shell has one too.", "Energies are from the Fermi level, and states are counted down to −12 eV. A shell may have gaps between its marks, so its centre is a mean and needn't be a level. Weight in a distant band can pull a mark far out, and the centre too.", "Densities of states are of both spins, and are converged to about 5%, except beside narrow peaks and in dips. Those at the Fermi level are averaged over about 0.1 eV, so beside a steep edge they take in its tail.", "The rest of the states lies in shells that aren't named, such as most elements' outer s, or in no orbital, as between the atoms. Most metals' empty p shells aren't projected on, so their neighbours' counts and shares take in part of that weight.", "These states are calculated without spin–orbit coupling, which would split Au 5d and Pt 5d.", "The remaining notes are on the crystal's structure and ground state.", "The magnetic orders were compared without spin–orbit coupling, which is strong on Pt, and can change which is lowest."], "caution": "The crystal's structure or ground state is in some doubt; see the notes after the results.", "structure": {"cell": {"a": 3.93, "c": 15.7}, "sites": [["Pd", "1a", 0, 0, 0], ["Pd", "1b", 0, 0, 0.5], ["Pd", "2g", 0, 0, 0.2483], ["Pd", "4i", 0, 0.5, 0.1243], ["Pd", "4i", 0, 0.5, 0.3719], ["Pt", "1c", 0.5, 0.5, 0], ["Pt", "2h", 0.5, 0.5, 0.2477], ["Au", "1d", 0.5, 0.5, 0.5]], "relaxed_in": "r²SCAN", "starting_structure": "a calculated one from the Alexandria database"}, "values": {"filled_shells": {"Pd 4d": {"electrons_per_atom": 9.3, "centre_eV": -2.59, "lower_mark_eV": -4.9, "upper_mark_eV": -0.5}, "Pt 5d": {"electrons_per_atom": 8.9, "centre_eV": -2.98, "lower_mark_eV": -5.1, "upper_mark_eV": -0.5}, "Au 5d": {"electrons_per_atom": 9.7, "centre_eV": -4.07, "lower_mark_eV": -5.4, "upper_mark_eV": -1.3}}, "states_at_the_fermi_level_per_eV_per_atom": 1.33, "mean_states_per_eV_per_atom_in_ranges_from_the_fermi_level": {"−1.5 to 0 eV": 1.7, "−0.3 to 0 eV": 1.71, "0 to 0.3 eV": 1.13, "0 to 1.5 eV": 0.47}, "shares_at_the_fermi_level_percent": {"Pd 4d": 73, "Pt 5d": 21, "Au 5d": 2, "the rest": 5}, "states_at_the_fermi_level_per_eV_per_atom_of_its_element": {"Pd 4d": 1.29, "Pt 5d": 1.46, "Au 5d": 0.34}}, "ground_state": {"method": "r²SCAN", "program": "our DFT code", "energy_above_hull_meV_per_atom": 7, "magnetic_order": "ferromagnetic", "kind_of_order_is_decided_in_this_method": false}, "notes_on_the_results": {"notes": ["Within 1.5 eV of the Fermi level the density of states, per eV and atom and averaged over about 0.1 eV, is highest (2.02) at −0.35 eV. Within 1.5 eV of the Fermi level it is lowest (0.22) at +1.00 eV.", "The remaining notes are on the crystal's structure and ground state.", "The magnetic order is undecided, since the lowest states are too close to rank with confidence. DFT often gives a metal weak moments that the real one lacks, so this one's may not be real.", "Spin–orbit coupling takes the ground state's largest spin moment from 0.45 to 0.30 μB."]}, "run_times": {"this_property": ["Our DFT code, r²SCAN single point with density of states (16 atoms, 243 k-points, 1,445-point k-mesh for the density of states, spin-polarised): 66 s on 16 vCPUs (AMD EPYC)."]}}